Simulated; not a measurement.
{"material": "amorphous Zn₅₀Ge₂₆Sn₂₄ oxide", "family": "amorphous oxide semiconductors", "design": {"base": "Zn", "second": "Sn", "second_percent": 24, "third": "Ge", "third_percent": 26, "fourth": null, "fourth_percent": 0}, "nominal_atomic_percent": {"Ge": 10.4, "O": 60.0, "Sn": 9.6, "Zn": 20.0}, "method": "One cell of this glass, which learned potentials quenched from the melt and DFT then relaxed. One cell's values scatter about the glass's. Springs kept the hot anions from pairing. So fast a quench leaves more disorder than a real glass has, and the composition may really crystallise or unmix. VASP then calculated the cells in r²SCAN+rVV10 at one k-point, without spin. A cell counts as relaxed if no force is over 0.15 eV/Å. A learned potential proposes how the ions follow a strain or a field, and directions in which it slides are pinned. That can leave one cell's modulus a fifth too high. The moduli are Voigt's averages, an upper bound. Neighbours are counted within 1.32 times the cation's usual distance to its three nearest anions, and their means are over the cations. The mean bond length averages each kind of bond's median. The formation energy is from the elements' crystals and molecules, whose runs had their own cutoff and k-meshes, with no correction. The electrons' responses are plain r²SCAN's. The spectrum is of independent electrons on a finer mesh, with the empty bands raised by HSE06's shift. Tauc's line is fitted where α is 30,000 to 200,000 per cm, and no gap is given where it ends well below the cells' lowest transitions. The index is at 633 nm, from ε∞ in a finite field, with that spectrum's dispersion.", "check_against_measurements": {"summary": "Against measurements on dense films and bulk glasses of oxides and oxynitrides, this method's mean error, and its root-mean-square error in a change, were: density 1% low and 5% (45 cases); Young's modulus 18% low and 21% (29 cases); index 1% high and 3% (34 cases); dielectric constant κ 3% low and 37% (76 cases); Tauc gap 13% low and 23% (31 cases, and 1 with no value). Over amorphous materials of all sorts, they were 1% high and 2% for 50 bond lengths, and 1% high and 13% for 53 coordination numbers. No formation energy or thermal conductivity was compared.", "properties": {"density": {"bar": "met", "least_change_taken_as_resolved": "12%"}, "Young's modulus": {"bar": "missed, with an error in a change of 21% (23% among films), against a bar of 11% and 64% for predicting no change", "least_change_taken_as_resolved": "26%"}, "refractive index": {"bar": "missed, with an error in a change of 4.1% among films, against a bar of 3.5% and 19% for predicting no change", "least_change_taken_as_resolved": "7%"}, "dielectric constant κ": {"bar": "missed, with an error in a change of 37% (45% among films), against a bar of 15% and 90% for predicting no change", "least_change_taken_as_resolved": "57%"}, "mean bond length": {"bar": "missed, with an error in a change of 2.7% among films, against a bar of 2% and 22% for predicting no change", "least_change_taken_as_resolved": "4%"}, "mean coordination number": {"bar": "missed, with an error in a change of 13% (15% among films), against a bar of 10% and 69% for predicting no change", "least_change_taken_as_resolved": "17%"}}}, "atoms_in_the_cell": {"Ge": 10, "O": 60, "Sn": 10, "Zn": 20}, "density_g_per_cm3": 5.659, "youngs_modulus_gpa": 99.43, "mean_coordination": 4.8, "mean_bond_length_angstrom": 1.97, "formation_energy_ev_per_atom": -1.685, "bulk_modulus_gpa": 101.538, "shear_modulus_gpa": 37.19, "failures": [], "structure_from_the_learned_potential": {"cubic_cell_side_angstrom": 10.725, "positions_angstrom": {"Ge": [[6.153, 8.684, 7.83], [0.969, 0.022, 5.09], [10.663, 7.56, 10.451], [7.604, 1.823, 4.496], [10.449, 4.504, 1.982], [1.508, 2.69, 9.675], [5.765, 0.557, 2.471], [9.165, 2.345, 8.993], [9.762, 6.831, 4.722], [7.968, 6.202, 9.839]], "O": [[10.132, 8.736, 9.174], [3.643, 2.394, 5.543], [10.12, 8.859, 1.028], [8.348, 5.952, 5.489], [8.696, 5.877, 8.298], [2.651, 10.312, 5.103], [0.772, 6.367, 9.274], [9.637, 0.71, 1.34], [4.027, 5.537, 0.9], [0.819, 1.801, 5.336], [6.111, 2.09, 5.345], [3.049, 7.781, 3.22], [5.213, 9.259, 9.21], [5.163, 4.75, 5.701], [3.128, 6.98, 6.004], [0.164, 2.89, 2.696], [3.917, 6.237, 9.207], [1.081, 5.257, 1.315], [7.142, 1.734, 2.749], [7.828, 8.988, 7.305], [10.546, 7.035, 6.342], [0.042, 10.096, 6.435], [10.66, 3.989, 6.631], [10.558, 3.3, 9.6], [2.431, 9.991, 9.112], [5.617, 7.405, 4.139], [1.818, 1.884, 8.121], [7.421, 10.296, 10.197], [5.153, 0.291, 0.837], [8.864, 4.133, 1.414], [5.705, 7.169, 7.036], [5.073, 9.72, 6.648], [2.162, 10.193, 1.8], [2.668, 3.972, 9.942], [6.89, 5.04, 10.562], [8.604, 3.173, 4.814], [8.212, 2.832, 7.609], [7.953, 2.202, 10.222], [5.095, 10.359, 3.822], [8.365, 0.282, 4.618], [9.308, 6.503, 0.228], [1.605, 7.718, 0.491], [1.871, 1.722, 0.366], [8.856, 8.33, 4.245], [5.469, 4.34, 8.174], [0.602, 7.35, 3.858], [7.063, 7.681, 9.594], [2.468, 4.759, 7.376], [4.41, 8.408, 1.043], [0.222, 10.41, 3.543], [3.705, 5.241, 3.427], [6.282, 4.559, 3.295], [9.963, 0.718, 8.962], [1.673, 4.349, 4.759], [5.282, 1.328, 8.287], [9.997, 5.242, 3.612], [4.451, 2.003, 2.811], [5.177, 2.832, 0.169], [7.108, 9.821, 2.143], [6.632, 7.088, 1.714]], "Sn": [[4.967, 4.569, 10.069], [9.332, 10.224, 10.455], [4.707, 3.548, 4.125], [4.261, 5.727, 7.245], [2.03, 3.066, 6.482], [2.245, 6.267, 4.356], [10.544, 3.478, 4.626], [4.652, 6.803, 2.364], [6.19, 8.928, 0.312], [2.317, 5.895, 10.512]], "Zn": [[6.568, 5.796, 4.87], [6.115, 2.726, 7.313], [0.71, 5.683, 7.455], [8.462, 2.269, 1.337], [2.86, 9.354, 0.144], [4.535, 0.595, 5.537], [4.033, 10.658, 8.371], [3.699, 1.965, 0.979], [9.046, 10.206, 2.882], [0.859, 10.432, 8.186], [0.976, 8.653, 2.385], [8.699, 4.549, 6.831], [0.822, 0.981, 1.9], [3.314, 9.781, 3.269], [8.883, 9.719, 5.898], [6.175, 1.329, 9.989], [4.535, 8.261, 5.51], [7.242, 5.128, 1.788], [7.132, 8.25, 3.318], [9.218, 7.658, 7.652]]}}, "structure_relaxed_by_dft": {"cubic_cell_side_angstrom": 10.705, "positions_angstrom": {"Ge": [[6.142, 8.663, 7.822], [0.96, 0.011, 5.093], [10.651, 7.555, 10.44], [7.583, 1.835, 4.473], [10.443, 4.504, 1.972], [1.509, 2.683, 9.646], [5.749, 0.553, 2.463], [9.155, 2.353, 8.957], [9.739, 6.828, 4.701], [7.963, 6.174, 9.825]], "O": [[10.125, 8.733, 9.154], [3.621, 2.381, 5.515], [10.097, 8.852, 1.032], [8.325, 5.964, 5.48], [8.7, 5.853, 8.283], [2.647, 10.281, 5.117], [0.774, 6.355, 9.269], [9.622, 0.717, 1.337], [4.03, 5.523, 0.909], [0.81, 1.791, 5.327], [6.093, 2.093, 5.332], [3.046, 7.779, 3.228], [5.193, 9.229, 9.205], [5.137, 4.733, 5.694], [3.113, 6.971, 6.007], [0.178, 2.883, 2.69], [3.916, 6.237, 9.197], [1.105, 5.268, 1.331], [7.12, 1.744, 2.726], [7.82, 8.984, 7.297], [10.536, 7.02, 6.322], [0.018, 10.055, 6.426], [10.636, 3.97, 6.623], [10.542, 3.317, 9.57], [2.413, 9.955, 9.097], [5.602, 7.392, 4.139], [1.837, 1.874, 8.098], [7.401, 10.271, 10.168], [5.125, 0.274, 0.827], [8.856, 4.13, 1.398], [5.703, 7.145, 7.023], [5.065, 9.702, 6.644], [2.181, 10.2, 1.803], [2.669, 3.97, 9.936], [6.873, 5.023, 10.546], [8.584, 3.188, 4.79], [8.19, 2.815, 7.566], [7.941, 2.193, 10.187], [5.104, 10.338, 3.836], [8.372, 0.305, 4.59], [9.297, 6.491, 0.245], [1.615, 7.719, 0.499], [1.853, 1.703, 0.352], [8.835, 8.334, 4.226], [5.462, 4.326, 8.164], [0.593, 7.343, 3.836], [7.068, 7.665, 9.577], [2.463, 4.75, 7.37], [4.404, 8.379, 1.047], [0.232, 10.386, 3.532], [3.681, 5.233, 3.422], [6.261, 4.549, 3.291], [9.963, 0.728, 8.948], [1.665, 4.344, 4.75], [5.266, 1.31, 8.251], [9.978, 5.233, 3.604], [4.437, 1.985, 2.801], [5.168, 2.803, 0.166], [7.088, 9.807, 2.133], [6.627, 7.08, 1.715]], "Sn": [[4.953, 4.543, 10.058], [9.313, 10.223, 10.434], [4.679, 3.541, 4.108], [4.253, 5.719, 7.24], [2.026, 3.061, 6.468], [2.229, 6.268, 4.359], [10.525, 3.467, 4.618], [4.646, 6.787, 2.369], [6.182, 8.898, 0.315], [2.329, 5.897, 10.498]], "Zn": [[6.548, 5.785, 4.874], [6.098, 2.72, 7.291], [0.695, 5.67, 7.459], [8.443, 2.272, 1.328], [2.879, 9.359, 0.152], [4.536, 0.6, 5.552], [4.007, 10.626, 8.349], [3.684, 1.915, 0.96], [9.044, 10.164, 2.865], [0.832, 10.344, 8.178], [1.002, 8.643, 2.378], [8.668, 4.542, 6.799], [0.827, 0.996, 1.917], [3.318, 9.779, 3.278], [8.831, 9.722, 5.879], [6.167, 1.312, 9.953], [4.508, 8.253, 5.5], [7.24, 5.123, 1.795], [7.109, 8.248, 3.325], [9.203, 7.646, 7.63]]}}, "run_times": ["melt and quench on the learned potential PET-MAD-S 1.6 (with VASP's single points, to correct its pressure), 6 runs (100 atoms): 3,452 to 4,322 s each on 16 vCPUs (AMD EPYC).", "r²SCAN+rVV10 relaxation in VASP, 6 runs (100 atoms): 964 to 14,546 s each on 16 vCPUs (AMD EPYC).", "r²SCAN response to a field in VASP, 4 runs (100 atoms): 3,246 to 4,361 s each on 16 vCPUs (AMD EPYC).", "r²SCAN+rVV10 force constants in VASP, 4 runs (100 atoms): 1,994 to 2,431 s each on 16 vCPUs (AMD EPYC, Intel Xeon).", "r²SCAN+rVV10 elastic constants in VASP, 6 runs (100 atoms): 2,174 to 3,754 s each on 16 vCPUs (AMD EPYC, Intel Xeon).", "HSE06 levels in VASP, 4 runs (100 atoms): 312 to 520 s each on 16 vCPUs (AMD EPYC).", "r²SCAN optical spectrum in VASP, 4 runs (100 atoms): 2,108 to 3,980 s each on 16 vCPUs (AMD EPYC, Intel Xeon)."]}